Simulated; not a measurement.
{"title": "F₂ breaking the Si–Si dimer bond of (*Si)₂(*SiH)SiH, on Si(100)-(2×1), with one H on each dimer atom (doped with As)", "sort": "cleavage of a dimer bond", "process": "chemical etching, by neutral molecules or atoms in a vacuum, with no ions, light or solvent", "equation": "(*Si)₂(*SiH)SiH + F₂(g) → (*Si)₂SiHF + *SiHF", "notation": "A star marks an atom that is bound to the rest of the solid, a dot a dangling bond, and (g) one molecule or atom in the gas.", "surface": "Si(100)-(2×1), with one H on each dimer atom. As took the place of one Si atom below the surface, two bonds from the reacting atom. The cell is neutral.", "molecules": ["F₂, fluorine"], "series": [{"series": "A molecule breaks one of a surface atom's bonds (the proton's relay: none; the surface: Si(100)-(2×1), with one H on each dimer atom; the site: 1; the bond: to *SiH (a dimer bond); the atom's end groups: H; the atom's bonds to the solid: 3; the dopant: As)", "what_changes": "the etchant", "here": "F₂"}, {"series": "A molecule breaks one of a surface atom's bonds (the etchant: F₂; the proton's relay: none; the surface: Si(100)-(2×1), with one H on each dimer atom; the site: 1; the atom's end groups: H; the atom's bonds to the solid: 3; the dopant: As; the kind of bond: one to the solid)", "what_changes": "the bond", "here": "to *SiH (a dimer bond)"}, {"series": "A molecule breaks one of a surface atom's bonds (the etchant: F₂; the proton's relay: none; the surface: Si(100)-(2×1), with one H on each dimer atom; the site: 1; the bond: to *SiH (a dimer bond); the atom's end groups: H; the atom's bonds to the solid: 3)", "what_changes": "the dopant", "here": "As"}], "method": {"slab": "The slab was cut from the bulk crystal, with 7 atomic layers and an H-capped back. The lowest 2 layers and their H are held. For this record DFT relaxed all but the 32 held atoms of the slab's 80 (Si₅₅AsH₂₄), in a periodic cell of 10.87 by 10.87 Å at 90° (1.18 nm²) that is 22.5 Å high.", "dft": "Plane-wave PAW DFT, with a cutoff of 570 eV (around which the plane waves fade out), a 2×2 mesh of k-points shifted from Γ by 0.5 and 0.5 of a step, Gaussian smearing of 0.01 eV and a dipole correction. Each gas is one molecule in a box, at the same cutoff. Structures were converged on r²SCAN+rVV10's own forces, to 0.03 eV/Å unless a doubt says otherwise, by our optimiser, in which a learned potential only chooses the next point. Each energy is then a single point with a search for lower electronic states, magnetic ones included. The values in HSE06-D3(BJ), rev-vdW-DF2 and RPBE are such single points on r²SCAN+rVV10's structures, and not those methods' own minima or saddles. RPBE has no dispersion term, so can put a state that dispersion binds, as it does a large adsorbed molecule, far too high. The values on a finer k-mesh are single points on the same structures.", "search": "Paths were searched with the potential PET-MAD (PET-MAD-S 1.6, learned from r²SCAN without spin), with D3(BJ) added. From 1 choice of reacting atoms it relaxed 80 poses with the bonds half made, tried to climb from 16 of them to saddles, and drove the bonds from 26 other starts, and found 0 paths. A path, or another reaction altogether, may exist. Beside those counts, a second search from 40 new starts, with another learned potential, offered DFT no further path. Paths that begin after some other reaction were refused. That was so for 14 of the first search's tries, so another reaction may come first. Products with no other broken bond were also sought from every side of the bond. In a further try DFT led the etchant to the bond along 1 open line, which PET-MAD had helped to choose. On a line, one of the etchant's atoms was held near points 0.2 Å apart while the rest relaxed roughly, and was then let go. Saddles were sought freely from the humps of any line that ended as asked. Of 1 start, none gave the step's new bonds with no other change, and 1 took the etchant to another atom or bond.", "zero_point_terms": "They are harmonic, from the vibrations of 12 atoms at and around the reacting bonds, with all the others held.", "warnings": "The optimiser's points go through the program's interface for dynamics, which can warn of a trajectory's energy whenever the search jumps to an unrelated structure. A real change of electronic state at a given structure shows against its single point, and is then listed as a doubt."}, "known_errors": ["Where 17 saddles from the same search were set against experiments, mostly for small molecules on silicon and metals, r²SCAN+rVV10's energy from the gas was off by 0.38 eV on average (70% of their mean size), and too low in 16. Against seven measured activation energies of eliminations from silanes, halodisilanes and germanes in the gas, r²SCAN+rVV10 with zero-point terms was off by 0.18 eV on average (8%), and missed our mark on the changes between like reactions (0.28 eV off, or about 100% of their mean size). On those molecules ωB97M-V (7%) and CCSD(T) (5%) met our marks. The highest step of one atom's removal didn't predict the measured activation energies of eight whole etches of Si and SiO₂, and missed our mark. Three of those, all by halogens or their atoms, had a stage for which no path to a stable product was found, and the other five were off by 0.8 eV on average (about 80%).", "In a random 44 steps with a whole barrier, a harder search from another seed moved that by a mean 0.04 eV (3%), and lowered no highest saddle by over 0.05 eV, but in two it found only a barrier 0.3 or 0.5 eV (5 or 48%) higher. Of eight with a partial or stray path, it lowered one by 1.05 eV (75% of those barriers' mean). Of 11 with no barrier, it gave a saddle in one. ", "Energies are electronic ones, extrapolated to no smearing, with no zero-point, thermal or entropy terms and no spin–orbit coupling. They hold for this slab and coverage, and the slab's size wasn't varied for this case.", "One dopant atom in so small a slab is very heavy doping (about 2% of its Si atoms), with no depletion layer. Where its carrier leaves the band for the reacting site, the k-mesh is coarse: in the DFT code a finer one lowered two such barriers on B-doped Si by 0.09 eV (6%)."], "doubts": ["In this step both of the molecule's halves form new bonds. A step in which one atom is taken and the rest escapes as a radical wasn't searched, and may be easier.", "This is the flat monohydride, whereas a wafer that was last cleaned in HF is rougher and richer in H."], "reacting_bonds": {"mechanism_searched": "The reacting Si atom gains F, and the Si atom from which it parts gains F.", "where_the_product's_search_began": "directly", "bonds_to_form": ["Si49–F81", "Si52–F82"], "bonds_to_break": ["F81–F82", "Si49–Si52"]}, "outcome": "No path for this step was found, so the barrier is unknown. The search ended thus: “The search with the potential found no path.” The product is the lowest that a separate search with the potential found, relaxed by DFT.", "values": [{"quantity": "barrier", "definition": "No path was found.", "eV": null}, {"quantity": "reaction energy", "definition": "The energy of the surface after the step less that of the reactants apart. It's negative where the step releases energy.", "eV": {"r²SCAN+rVV10": -7.74, "HSE06-D3(BJ)": -7.56, "rev-vdW-DF2": -7.38, "RPBE": -6.81, "r²SCAN+rVV10 on a finer k-mesh": -7.76}, "agreement": "The slab's 3 methods with dispersion agree on the sign, and span 0.36 eV, or 5% of r²SCAN+rVV10's value. RPBE, without dispersion, has the same sign as r²SCAN+rVV10.", "zero_point_term_to_add_eV": {"r²SCAN+rVV10": 0.08}}], "states": {"about": "All of these are r²SCAN+rVV10's, unless a key names another method. An atom's number is its place in the cell, and a bonded neighbour is any atom within about 1.3 times the sum of the covalent radii, which at a saddle can be a mere contact. Energies count from the surface before the step, with any arriving gas far away. Stiff vibrations are the harmonic ones above 1300 cm⁻¹, of the atoms around the reacting bonds alone. Bader's charges are left out where their basins were doubtful, and on a slab with covalent bonds between like atoms, where their signs can mislead. Löwdin's are on another scale, and are too positive by the electrons that their orbitals miss, as their mean shows. A slab's gap and edges are those of the whole thin slab at its k-points, surface states and underside included, so they aren't the material's own. Those points omit Γ, so they can overstate even the slab's gap, and serve only to compare states. Where a molecule has no bound empty level, its LUMO is a state of its box. The dipole is the whole cell's, and is positive where its positive end is on top.", "in_order": [{"state": "the surface before the step", "is": "a minimum", "lengths_Å": {"Si49–Si52": 2.39}, "stiff_vibrations_per_cm": [2152, 2159], "bonded_neighbours_Å": {"Si49": "H73 1.49, Si48 2.34, Si41 2.35, Si52 2.39", "Si52": "H76 1.49, Si43 2.34, Si44 2.35, Si49 2.39"}, "loewdin_charges_e": {"Si49": 0.14, "Si52": 0.14, "mean of all atoms": 0.04}, "gap_eV": {"r²SCAN+rVV10": 0.0, "HSE06-D3(BJ)": 0.0}, "dipole_e_Å": 0.02}, {"state": "the arriving gas", "is": "a molecule of F₂", "lengths_Å": {"F81–F82": 1.4}, "bonded_neighbours_Å": {"F81": "F82 1.40", "F82": "F81 1.40"}, "loewdin_charges_e": {"F81": 0.02, "F82": 0.02, "mean of all atoms": 0.02}, "homo_lumo_gap_eV": {"r²SCAN+rVV10": 4.73, "HSE06-D3(BJ)": 7.19}}, {"state": "the surface after the step", "is": "a minimum", "energy_eV": -7.74, "lengths_Å": {"Si49–F81": 1.6, "Si52–F82": 1.6, "F81–F82": 2.65, "Si49–Si52": 4.3}, "stiff_vibrations_per_cm": [2157, 2158], "bonded_neighbours_Å": {"Si49": "H73 1.49, F81 1.60, Si48 2.33, Si41 2.34", "Si52": "H76 1.49, F82 1.60, Si43 2.33, Si44 2.34", "F81": "Si49 1.60", "F82": "Si52 1.60"}, "loewdin_charges_e": {"Si49": 0.8, "Si52": 0.8, "F81": -0.47, "F82": -0.47, "mean of all atoms": 0.04}, "gap_eV": {"r²SCAN+rVV10": 0.0, "HSE06-D3(BJ)": 0.0}, "dipole_e_Å": -0.2}]}, "structures": {"about": "Positions in Å of the reacting groups and the atoms that hold them, with the vacuum along +z. The minima and saddles are r²SCAN+rVV10's. The slab is periodic in its plane, so two bonded atoms may be printed a cell apart.", "the surface before the step": "Si41 4.14 6.73 13.71; Si43 3.99 1.43 13.71; Si44 6.73 4.14 13.71; Si48 1.43 3.99 13.71; Si49 3.22 4.92 14.89; Si52 4.92 3.22 14.89; H73 2.87 5.35 16.28; H76 5.35 2.87 16.27", "the surface after the step": "Si41 4.12 6.79 13.72; Si43 4.01 1.38 13.71; Si44 6.79 4.12 13.72; Si48 1.39 4.01 13.72; Si49 2.54 5.60 14.98; Si52 5.58 2.56 14.98; H73 1.56 6.66 15.35; H76 6.64 1.58 15.39; F81 3.12 5.05 16.36; F82 4.99 3.17 16.33"}, "run_times": ["r²SCAN+rVV10 relaxation, with the learned potential PET-MAD choosing the steps, 6 runs (80 to 82 atoms): 101 to 832 s each on 16 vCPUs (AMD EPYC, Intel Xeon).", "r²SCAN+rVV10 single point, with a search for lower electronic states, 12 runs (80 to 82 atoms): 71 to 1,052 s each on 16 vCPUs (AMD EPYC, Intel Xeon).", "search for the step's paths with the learned potential PET-MAD and D3(BJ), 2 runs (82 atoms): 360 to 3,063 s each on 16 vCPUs (AMD EPYC, Intel Xeon).", "starts for a second search with the learned potential PET-MAD and D3(BJ), 2 runs (82 atoms): 147 to 277 s each on 8 vCPUs (AMD EPYC, Intel Xeon).", "searches for saddles and their ends with a learned potential, and not DFT, 2 runs (82 atoms): 16 to 63 s each on one shared H100.", "search for the lowest product with the learned potential PET-MAD and D3(BJ) (82 atoms): 151 s on 16 vCPUs (Intel Xeon).", "r²SCAN+rVV10 relaxation of a molecule in the DFT code, with the learned potential PET-MAD choosing the steps (2 atoms): 16 s on 8 vCPUs (AMD EPYC).", "r²SCAN+rVV10 single point of a molecule in the DFT code, with a search for lower electronic states, 2 runs (2 atoms): 15 to 18 s each on 8 vCPUs (AMD EPYC).", "rev-vdW-DF2 single point of a molecule in the DFT code, with a search for lower electronic states (2 atoms): 8 s on 8 vCPUs (AMD EPYC).", "RPBE single point of a molecule in the DFT code, with a search for lower electronic states (2 atoms): 5 s on 8 vCPUs (AMD EPYC).", "HSE06-D3(BJ) single point of a molecule in the DFT code, with a search for lower electronic states (2 atoms): 14 s on 8 vCPUs (AMD EPYC).", "rev-vdW-DF2 single point, with a search for lower electronic states, 4 runs (80 to 82 atoms): 59 to 197 s each on 16 vCPUs (AMD EPYC, Intel Xeon).", "RPBE single point, with a search for lower electronic states, 4 runs (80 to 82 atoms): 46 to 184 s each on 16 vCPUs (AMD EPYC, Intel Xeon).", "HSE06-D3(BJ) single point, with a search for lower electronic states, 4 runs (80 to 82 atoms): 253 to 766 s each on 16 vCPUs (AMD EPYC, Intel Xeon).", "r²SCAN+rVV10 force constants by finite differences in the DFT code, 4 runs (80 to 82 atoms): 1,443 to 1,989 s each on 16 vCPUs (AMD EPYC 9755).", "r²SCAN+rVV10 force constants by finite differences in the DFT code (2 atoms): 20 s on 8 vCPUs (AMD EPYC).", "r²SCAN+rVV10 search for saddles and their ends in the DFT code, with the learned potential PET-MAD choosing the steps (82 atoms): 578 s on 16 vCPUs (AMD EPYC).", "search for open lines to the bond with the learned potential PET-MAD and D3(BJ) (82 atoms): 550 s on 16 vCPUs (AMD EPYC).", "r²SCAN+rVV10 search for a direct attack in the DFT code, with the learned potential PET-MAD choosing the steps (82 atoms): 1,058 s on 16 vCPUs (AMD EPYC).", "search for an intact product with the learned potential PET-MAD and D3(BJ) (82 atoms): 197 s on 16 vCPUs (AMD EPYC)."]}